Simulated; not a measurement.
{"formula": "Na15SnGe8P", "space_group": "Cmcm", "property": "refractive index and optical absorption", "method": {"name": "r²SCAN by independent particles, moved to HSE06's gap, without excitons, local fields, phonons or spin–orbit coupling", "program": "dft", "known_error": "In our tests on 54 crystals with direct gaps over 1.2 eV, it missed the refractive index measured below the gap by 3% on average, while Abbe numbers were about a quarter too high, and absorption near the edge was often only half the measured."}, "notes": ["Coordinates of k are in the reciprocal axes of the conventional cell."], "caution": "The crystal's structure or ground state is in some doubt; see the notes after the results.", "structure": {"cell": {"a": 17.419, "b": 12.832, "c": 11.144}, "sites": [["Na", "4c", 0, 0.431, 0.25], ["Na", "8f", 0, 0.2507, 0.5035], ["Na", "8g", 0.0831, 0.8529, 0.25], ["Na", "8g", 0.0933, 0.1035, 0.25], ["Na", "16h", 0.1314, 0.4126, 0.6169], ["Na", "16h", 0.1886, 0.1322, 0.5029], ["Sn", "4a", 0, 0, 0], ["Ge", "8g", 0.2461, 0.7429, 0.25], ["Ge", "8g", 0.2494, 0.9452, 0.25], ["Ge", "16h", 0.1471, 0.3369, 0.1369], ["P", "4c", 0, 0.655, 0.25]], "relaxed_in": "r²SCAN", "starting_structure": "a calculated one from the Materials Project"}, "values": {"refractive_index_at_long_wavelengths": 3.78, "electronic_permittivity": 14.3, "refractive_index_at_589_nm": 3.8, "refractive_index_at_589_nm_by_polarisation": {"along a": 3.34, "along b": 4.04, "along c": 4.1}, "birefringence_at_long_wavelengths": 0.115, "birefringence_at_589_nm": 0.76, "abbe_number": null, "onset_of_direct_absorption_at_1_per_μm_eV": 0.65, "onset_above_band_gap_eV": 0.43, "onset_of_direct_absorption_at_10_per_μm_eV": 1.19, "direct_absorption_at_589_nm_per_μm": 37, "efficiency_of_an_ideal_solar_cell_0.5_μm_thick_by_direct_absorption_percent": 1.8}, "ground_state": {"method": "r²SCAN", "program": "dft", "energy_above_hull_meV_per_atom": 0, "magnetic_order": "none"}, "notes_on_the_results": {"notes": ["The least direct gap is 0.22 eV, as in HSE06. That is also its band gap.", "The transition across r²SCAN's least direct gap, at the zone-boundary point k = (1, 0, 0), is weak: its Kane energy 2|p|²/m is 0.97 eV, as a mean over polarisations (0.00 along a, 0.00 along b and 2.9 along c). The first transition at that point whose mean Kane energy is 1 eV or more lies 0.70 eV higher.", "Direct absorption that is under 1 per μm, but can still matter in a thick piece, begins at the least direct gap of 0.22 eV.", "Some polarisation reaches 1 per μm at 0.25 eV, and at 0.89 eV all of them do, a spread of 0.64 eV. By axis, it is first reached at 0.73 eV along a, 0.89 eV along b and 0.25 eV along c.", "Up to 7 eV, the mean ε₂, smoothed by 0.1 eV, has a peak of 15 at 2.3 eV.", "Light of 589 nm lies above the direct gap, so the index there is the real part of a complex one, which we haven't tested and which can change fast with the wavelength. The mean index doesn't rise from 656 nm to 486, where it is 3.71 and 3.19, so it has no Abbe number.", "Sunlight (AM1.5G) offers 69.0 mA/cm² above the band gap of 0.22 eV, of which a film 500 nm thick on a mirror, with no reflection at its front, absorbs 63.2. With only the radiative loss of a perfect absorber with that gap, a film's efficiency would be 1.8%.", "The onsets share the error of HSE06's gap. In our tests on 27 semiconductors to which it gave under 1 eV, HSE06 missed the measured gap by 0.2 eV on average.", "The remaining notes are on the crystal's structure and ground state.", "The ground state's band edges weren't searched for again with spin–orbit coupling, so its gap with that may be too wide.", "In r²SCAN, a gap as narrow as this crystal's is often half the real one, or less."]}, "run_times": {"this_property": ["HSE06 single point with band energies, 3 runs (50 atoms, 4 k-points): from 52 s to 68 s (both of those: bands at 4 k-points) on 32 vCPUs (Intel Xeon), summing to 3.0 min.", "r²SCAN single point with independent-particle optics (50 atoms, 36 k-points, 491 bands, k·p interpolation between the k-points): 2.9 min on 16 vCPUs (Intel Xeon).", "r²SCAN single point with independent-particle optics (50 atoms, 36 k-points, 1 k-point for the optics, 62 empty bands): 1.7 min on 16 vCPUs (Intel Xeon).", "Together these used 2.9 vCPU-hours."]}}